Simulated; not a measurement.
{"formula": "KLa5V2O13", "space_group": "C2/m", "property": "refractive index and optical absorption", "method": {"name": "r²SCAN by independent particles, moved to HSE06's gap, without excitons, local fields, phonons or spin–orbit coupling", "program": "dft", "known_error": "In our tests on 54 crystals with direct gaps over 1.2 eV, it missed the refractive index measured below the gap by 3% on average, while Abbe numbers were about a quarter too high, and absorption near the edge was often only half the measured."}, "notes": ["r²SCAN misplaces the f levels of La, so the transitions from or to them are unreliable.", "The onsets share the error of HSE06's gap. In our tests on 35 oxides of early transition metals to which it gave over 4 eV, HSE06's gap was always wider than the measured one, mostly an edge of absorption, by 1.0 eV on average.", "The remaining notes are on the crystal's structure and ground state.", "In a chromate or an alkali metal's vanadate, the gap in r²SCAN can be too wide, as four were by 15 to 23% in our tests."], "values": {"refractive_index_at_long_wavelengths": 1.97, "electronic_permittivity": 3.89, "refractive_index_at_589_nm": 2.01, "refractive_index_at_589_nm_by_polarisation": {"along b": 2.0, "perpendicular to the bc plane": 2.01, "along c": 2.03}, "birefringence_at_long_wavelengths": 0.027, "birefringence_at_589_nm": 0.029, "abbe_number": 33, "onset_of_direct_absorption_at_1_per_μm_eV": 4.64, "onset_above_band_gap_eV": 0.23, "onset_of_direct_absorption_at_10_per_μm_eV": 5.33, "direct_absorption_at_589_nm_per_μm": 0, "efficiency_of_an_ideal_solar_cell_0.5_μm_thick_by_direct_absorption_percent": 0.0}, "structure": {"cell": {"a": 20.199, "b": 5.936, "c": 12.587, "beta": 118.2}, "sites": [["K", "4g", 0, 0.2487, 0], ["La", "4i", 0.0314, 0, 0.6666], ["La", "4i", 0.1908, 0, 0.4119], ["La", "4i", 0.2379, 0, 0.7427], ["La", "4i", 0.3347, 0, 0.1146], ["La", "4i", 0.3915, 0, 0.4433], ["V", "4i", 0.1551, 0, 0.0544], ["V", "4i", 0.4411, 0, 0.7416], ["O", "4h", 0, 0.2434, 0.5], ["O", "4i", 0.0801, 0, 0.9154], ["O", "4i", 0.1276, 0, 0.161], ["O", "4i", 0.3854, 0, 0.8071], ["O", "4i", 0.4668, 0, 0.1496], ["O", "8j", 0.0761, 0.2665, 0.3495], ["O", "8j", 0.1374, 0.2504, 0.7298], ["O", "8j", 0.2111, 0.2333, 0.07], ["O", "8j", 0.2169, 0.2459, 0.5823]], "relaxed_in": "r²SCAN", "starting_structure": "a calculated one from the Materials Project"}, "ground_state": {"method": "r²SCAN", "program": "dft", "energy_above_hull_meV_per_atom": 0, "magnetic_order": "none"}, "notes_on_the_results": {"notes": ["Every transition is moved up by 1.13 eV, which makes the least direct gap 4.41 eV, as in HSE06. That is also its band gap.", "The transition across r²SCAN's least direct gap, at Γ, is forbidden or nearly so: its Kane energy 2|p|²/m is under 0.01 eV. The first transition at that point whose mean Kane energy is 1 eV or more lies 1.62 eV higher.", "Some polarisation reaches 1 per μm at 4.55 eV, and at 4.72 eV all of them do, a spread of 0.17 eV. The first polarisation lies along b and the last at 9° from a, 90° apart.", "Up to 11 eV, the mean ε₂, smoothed by 0.1 eV, has peaks of 2.4 at 5.8 eV, 4.9 at 7.3 eV, 6.0 at 8.4 eV and 5.0 at 9.1 eV."]}, "run_times": {"this_property": ["HSE06 single point with band energies (42 atoms, 12 k-points, bands at 4 k-points): 40 s on 32 vCPUs (AMD EPYC).", "r²SCAN single point with independent-particle optics (42 atoms, 36 k-points, 444 bands, k·p interpolation between the k-points): 2.0 min on 16 vCPUs (AMD EPYC).", "r²SCAN single point with independent-particle optics (42 atoms, 36 k-points, 1 k-point for the optics, 209 empty bands): 40 s on 16 vCPUs (AMD EPYC).", "Together these used 64 vCPU-minutes."]}}